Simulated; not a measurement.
{"formula": "MgSeO4", "space_group": "Cmcm", "property": "infrared spectrum", "method": {"name": "r²SCAN, from the harmonic vibrations at Γ and the Born charges", "program": "dft", "known_error": "In our tests of r²SCAN on 200 measured infrared and Raman lines of 41 crystals, half of the frequencies were within 1.6% and nine in ten within 7%, soft ones worst, but no intensity was compared with a measurement."}, "notes": ["By symmetry, the optical modes are 5Ag + 4B1g + 2B2g + 4B3g, seen in Raman spectra alone; 5B1u + 6B2u + 4B3u, seen in infrared spectra alone; and 3Au, seen in neither.", "The lines are at their harmonic, transverse frequencies. Stability away from Γ wasn't calculated. Intensities are areas, averaged over directions and for a mole of the formula as it's written. A relative one has the largest as 100, and is null where symmetry forbids the line. Brackets give the direction of the field that is absorbed. Only the main shares of the kinetic energy are given. A line with no motion named may still stretch bonds.", "The remaining notes are on the crystal's structure and ground state.", "The gap in r²SCAN is typically 20 to 30% too narrow, by our tests."], "values": {"infrared_active_lines": 15, "strongest_line_cm-1": 799, "its_intensity_km_per_mol": 586, "total_intensity_km_per_mol": 2868, "highest_polar_longitudinal_frequency_cm-1": 993, "lines": [{"frequency_cm-1": 121, "symmetry": "B3g", "relative_intensity": null, "raman_active": true, "kinetic_energy": "Se 56%, O 44%", "motion": "shifts SeO₄ groups"}, {"frequency_cm-1": 161, "symmetry": "B3u (∥ a)", "relative_intensity": 11, "raman_active": false, "kinetic_energy": "O 88%", "motion": "turns SeO₄ groups"}, {"frequency_cm-1": 162, "symmetry": "B1g", "relative_intensity": null, "raman_active": true, "kinetic_energy": "O 51%, Se 49%", "motion": "shifts SeO₄ groups"}, {"frequency_cm-1": 174, "symmetry": "Ag", "relative_intensity": null, "raman_active": true, "kinetic_energy": "Se 60%, O 40%", "motion": "shifts SeO₄ groups"}, {"frequency_cm-1": 181, "symmetry": "Au", "relative_intensity": null, "raman_active": false, "kinetic_energy": "O 88%", "motion": "turns SeO₄ groups"}, {"frequency_cm-1": 186, "symmetry": "B1u (∥ c)", "relative_intensity": 3, "raman_active": false, "kinetic_energy": "O 65%, Mg 33%", "motion": "turns SeO₄ groups"}, {"frequency_cm-1": 203, "symmetry": "B1g", "relative_intensity": null, "raman_active": true, "kinetic_energy": "O 84%, Se 16%", "motion": "turns SeO₄ groups"}, {"frequency_cm-1": 219, "symmetry": "Au", "relative_intensity": null, "raman_active": false, "kinetic_energy": "Mg 87%", "motion": "stretches Mg–O"}, {"frequency_cm-1": 231, "symmetry": "B1u (∥ c)", "relative_intensity": 7, "raman_active": false, "kinetic_energy": "Mg 80%", "motion": "stretches Mg–O"}, {"frequency_cm-1": 266, "symmetry": "B3u (∥ a)", "relative_intensity": 73, "raman_active": false, "kinetic_energy": "Mg 54%, O 46%", "motion": "stretches Mg–O"}, {"frequency_cm-1": 278, "symmetry": "B2g", "relative_intensity": null, "raman_active": true, "kinetic_energy": "O 100%", "motion": "turns SeO₄ groups"}, {"frequency_cm-1": 295, "symmetry": "B3g", "relative_intensity": null, "raman_active": true, "kinetic_energy": "O 90%", "motion": "turns SeO₄ groups"}, {"frequency_cm-1": 316, "symmetry": "B2u (∥ b)", "relative_intensity": 25, "raman_active": false, "kinetic_energy": "Mg 62%, O 38%"}, {"frequency_cm-1": 360, "symmetry": "Ag", "relative_intensity": null, "raman_active": true, "kinetic_energy": "O 100%", "motion": "bends SeO₄ groups"}, {"frequency_cm-1": 381, "symmetry": "B2u (∥ b)", "relative_intensity": 3, "raman_active": false, "kinetic_energy": "Mg 48%, O 30%, Se 22%"}, {"frequency_cm-1": 386, "symmetry": "B1u (∥ c)", "relative_intensity": 34, "raman_active": false, "kinetic_energy": "Mg 56%, O 44%", "motion": "stretches Mg–O"}, {"frequency_cm-1": 391, "symmetry": "B3u (∥ a)", "relative_intensity": 0, "raman_active": false, "kinetic_energy": "O 49%, Se 32%, Mg 19%", "motion": "bends SeO₄ groups"}, {"frequency_cm-1": 397, "symmetry": "B2g", "relative_intensity": null, "raman_active": true, "kinetic_energy": "O 100%", "motion": "bends SeO₄ groups"}, {"frequency_cm-1": 404, "symmetry": "Au", "relative_intensity": null, "raman_active": false, "kinetic_energy": "O 99%", "motion": "bends SeO₄ groups"}, {"frequency_cm-1": 412, "symmetry": "B2u (∥ b)", "relative_intensity": 0, "raman_active": false, "kinetic_energy": "O 56%, Mg 32%", "motion": "bends SeO₄ groups"}, {"frequency_cm-1": 413, "symmetry": "B1g", "relative_intensity": null, "raman_active": true, "kinetic_energy": "O 84%, Se 16%", "motion": "bends SeO₄ groups"}, {"frequency_cm-1": 419, "symmetry": "Ag", "relative_intensity": null, "raman_active": true, "kinetic_energy": "O 80%, Se 20%", "motion": "bends SeO₄ groups"}, {"frequency_cm-1": 431, "symmetry": "B2u (∥ b)", "relative_intensity": 53, "raman_active": false, "kinetic_energy": "O 58%, Mg 41%", "motion": "stretches Mg–O"}, {"frequency_cm-1": 495, "symmetry": "B1u (∥ c)", "relative_intensity": 33, "raman_active": false, "kinetic_energy": "O 65%, Se 19%, Mg 16%", "motion": "bends SeO₄ groups"}, {"frequency_cm-1": 521, "symmetry": "B3g", "relative_intensity": null, "raman_active": true, "kinetic_energy": "O 88%", "motion": "bends SeO₄ groups"}, {"frequency_cm-1": 790, "symmetry": "B1g", "relative_intensity": null, "raman_active": true, "kinetic_energy": "O 81%, Se 19%", "motion": "stretches Se–O antisymmetrically"}, {"frequency_cm-1": 799, "symmetry": "B3u (∥ a)", "relative_intensity": 100, "raman_active": false, "kinetic_energy": "O 79%, Se 21%", "motion": "stretches Se–O antisymmetrically"}, {"frequency_cm-1": 829, "symmetry": "Ag", "relative_intensity": null, "raman_active": true, "kinetic_energy": "O 89%", "motion": "stretches Se–O"}, {"frequency_cm-1": 832, "symmetry": "B2u (∥ b)", "relative_intensity": 31, "raman_active": false, "kinetic_energy": "O 90%", "motion": "stretches Se–O"}, {"frequency_cm-1": 916, "symmetry": "Ag", "relative_intensity": null, "raman_active": true, "kinetic_energy": "O 91%", "motion": "stretches Se–O"}, {"frequency_cm-1": 928, "symmetry": "B2u (∥ b)", "relative_intensity": 51, "raman_active": false, "kinetic_energy": "O 89%", "motion": "stretches Se–O"}, {"frequency_cm-1": 937, "symmetry": "B1u (∥ c)", "relative_intensity": 63, "raman_active": false, "kinetic_energy": "O 81%, Se 19%", "motion": "stretches Se–O antisymmetrically"}, {"frequency_cm-1": 969, "symmetry": "B3g", "relative_intensity": null, "raman_active": true, "kinetic_energy": "O 78%, Se 22%", "motion": "stretches Se–O antisymmetrically"}]}, "structure": {"cell": {"a": 5.441, "b": 8.197, "c": 6.504}, "sites": [["Mg", "4a", 0, 0, 0], ["Se", "4c", 0, 0.3517, 0.25], ["O", "8f", 0, 0.2444, 0.0406], ["O", "8g", 0.2472, 0.4717, 0.25]], "relaxed_in": "r²SCAN", "starting_structure": "a calculated one from the Materials Project"}, "ground_state": {"method": "r²SCAN", "program": "dft", "energy_above_hull_meV_per_atom": 0, "magnetic_order": "none"}, "notes_on_the_results": {"notes": ["The Born charges, as means over directions and each element's atoms, are 2.35 for Mg, 3.42 for Se and −1.44 for O."]}, "run_times": {"this_property": ["r²SCAN DFPT Γ-point phonons, permittivity and Born charges with their ground state (12 atoms, 60 k-points, further k-points of its own for the field's response): 22 s on 16 vCPUs (AMD EPYC)."]}}